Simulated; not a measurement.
{"formula": "NbVMn4", "space_group": "F-43m", "property": "orbital make-up of the electronic states", "method": {"name": "r²SCAN, with Löwdin's projections of the states", "program": "our DFT code", "known_error": "In our tests on 61 crystals, our DFT code and VASP agreed within 0.05 eV on a centre and 1 point on a share nine times in ten, but another choice of orbitals often changes a share by 10 to 60% of itself, and typically moves a centre by 0.1 eV, or by 0.3 for an early metal's d and 0.7 for a metal's p."}, "notes": ["Our DFT code projects the states on free atoms' orbitals, made orthogonal by Löwdin's method, and our own script averages over energy, so counts and shares are approximate.", "A shell's centre is the mean energy of the middle 80% of its filled states, over all its element's atoms, and its marks are the means around their 10% and 90% points. Its count includes its share of the bonds, so a formally empty shell has one too.", "Energies are from the Fermi level, and states are counted down to −12 eV, or −17 for Nb 4d and V 3d. A shell may have gaps between its marks, so its centre is a mean and needn't be a level. Weight in a distant band can pull a mark far out, and the centre too.", "Densities of states are of both spins, and are converged to about 5%, except beside narrow peaks and in dips. Those at the Fermi level are averaged over about 0.1 eV, so beside a steep edge they take in its tail.", "The rest of the states lies in shells that aren't named, such as most elements' outer s, or in no orbital, as between the atoms. Most metals' empty p shells aren't projected on, so their neighbours' counts and shares take in part of that weight.", "The remaining notes are on the crystal's structure and ground state.", "r²SCAN can give a metal moments that are too large, or that the real one lacks, and can choose the wrong order."], "caution": "The crystal's structure or ground state is in some doubt; see the notes after the results.", "values": {"filled_shells": {"Nb 4d": {"electrons_per_atom": 4.5, "centre_eV": -2.21, "lower_mark_eV": -4.3, "upper_mark_eV": -0.7}, "V 3d": {"electrons_per_atom": 3.8, "centre_eV": -1.65, "lower_mark_eV": -3.6, "upper_mark_eV": -0.4}, "Mn 3d": {"electrons_per_atom": 5.8, "centre_eV": -2.46, "lower_mark_eV": -4.2, "upper_mark_eV": -0.8}}, "states_at_the_fermi_level_per_eV_per_atom": 0.71, "mean_states_per_eV_per_atom_in_ranges_from_the_fermi_level": {"−1.5 to 0 eV": 1.16, "−0.3 to 0 eV": 0.71, "0 to 0.3 eV": 0.75, "0 to 1.5 eV": 1.08}, "shares_at_the_fermi_level_percent": {"Mn 3d": 52, "V 3d": 21, "Nb 4d": 15, "the rest": 12}, "states_at_the_fermi_level_per_eV_per_atom_of_its_element": {"Nb 4d": 0.66, "V 3d": 0.9, "Mn 3d": 0.55}}, "structure": {"cell": {"a": 6.918}, "sites": [["Nb", "4a", 0, 0, 0], ["V", "4c", 0.25, 0.25, 0.25], ["Mn", "16e", 0.6239, 0.6239, 0.6239]], "relaxed_in": "r²SCAN", "starting_structure": "a calculated one from the Alexandria database"}, "ground_state": {"method": "r²SCAN", "program": "our DFT code", "energy_above_hull_meV_per_atom": 148, "magnetic_order": "antiferromagnetic"}, "notes_on_the_results": {"notes": ["Within 1.5 eV of the Fermi level the density of states, per eV and atom and averaged over about 0.1 eV, is highest (1.76) at −1.30 eV. Within 1.5 eV of the Fermi level it is lowest (0.64) at −0.25 eV.", "The remaining notes are on the crystal's structure and ground state.", "In its magnetic order, a distortion shifts atoms by up to 0.04 Å, which is averaged out in the structure that is given."]}, "run_times": {"this_property": ["Our DFT code, r²SCAN single point with density of states (12 atoms, 245 k-points, 1,960-point k-mesh for the density of states, spin-polarised): 30 s on 16 vCPUs (AMD EPYC)."]}}